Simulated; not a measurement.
{"formula": "MnRu3Al2", "space_group": "Cmmm", "property": "magnetic moments under pressure", "method": {"name": "r²SCAN, from cells of slightly less and more volume with the shape and atoms relaxed, at 0 K", "program": "dft", "known_error": "In our tests of r²SCAN on three strongly magnetic metals, the net moment's fall with pressure was within 12% of the measured one in two of them, but three times too small in YFe₂, and in 29 crystals whose d ln m/d ln V was 1 or more, another meta-GGA found no magnetic order in half, and typically differed by a factor of two in the rest."}, "notes": ["The remaining notes are on the crystal's structure and ground state.", "r²SCAN can give a metal moments that are too large, or that the real one lacks, and can choose the wrong order."], "caution": "The crystal's structure or ground state is in some doubt; see the notes after the results.", "values": {"log_moment_slope_with_log_volume": 1.65, "hydrostatic_bulk_modulus_GPa": 215}, "structure": {"cell": {"a": 4.214, "b": 12.619, "c": 2.992}, "sites": [["Mn", "2a", 0, 0, 0], ["Ru", "2c", 0.5, 0, 0.5], ["Ru", "4j", 0, 0.1658, 0.5], ["Al", "4i", 0, 0.3357, 0]], "relaxed_in": "r²SCAN", "starting_structure": "a calculated one from the Alexandria database"}, "ground_state": {"method": "r²SCAN", "program": "dft", "energy_above_hull_meV_per_atom": 20, "magnetic_order": "ferromagnetic", "kind_of_order_is_decided_in_this_method": false}, "notes_on_the_results": {"notes": ["With 2% less and more volume (steps of 0.02 in ln V), and the shape and atoms relaxed, in the same magnetic order, the pressure changes by +4.50 and −4.10 GPa, which is a bulk modulus of 215 GPa. Each 1% of volume changes a by 0.32%, b by 0.33% and c by 0.34%.", "The integral of the spin density's size, which is 0.71 μB per atom, changes by −3.26% when squeezed and by +3.32% when stretched, so d ln m/d ln V is 1.65. The net moment changes by +0.002 and −0.003 μB per formula unit.", "The remaining notes are on the crystal's structure and ground state.", "The magnetic order is undecided, since the lowest states are too close to rank with confidence."]}, "run_times": {"this_property": ["r²SCAN relaxation in a fixed cell, 6 runs (6 atoms, 1,080 k-points, spin-polarised): from 9 s (2 steps) to 20 s (3 steps) on 16 vCPUs (AMD EPYC), summing to 96 s."]}}